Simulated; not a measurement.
{"formula": "BaC2", "space_group": "I4/mmm", "property": "phonon spectrum", "method": {"name": "harmonic phonons by finite displacements in r²SCAN", "program": "Our DFT code for the forces and phonopy 4.13 for the interpolation, with our own scripts for the force constants and sums", "known_error": "In our tests of r²SCAN, 11 of 136 crystals with a measured structure had an imaginary mode, and in 7 crystals whose lowest mode was at 20i to 73i cm⁻¹, VASP's lay within 9 cm⁻¹ of it."}, "notes": ["The force constants are from frozen waves at 21 distinct wavevectors, on a superlattice that is at least 22 Å across.", "The LO–TO splitting is from Born charges and ε∞ found by perturbation theory in our DFT code with r²SCAN.", "The zone's boundary is listed only where a wave doubles the cell.", "The dispersion's lines are in the reciprocal axes of the conventional cell, and run from Γ up to the wave that doubles the primitive cell. A point with * is interpolated, which is least sure for the lowest branches, and can make a real mode imaginary. At ζ = 0 the longitudinal modes have their shift for that direction.", "A negative frequency is an imaginary one.", "Wavevectors q are in the reciprocal axes of the conventional cell.", "The remaining notes are on the crystal's structure and ground state.", "A real form can lie above another if it is made at high pressure or temperature. DFT can also misrank two forms, as r²SCAN puts rutile above anatase, and hcp Co above bcc.", "The gap in r²SCAN is typically 20 to 30% too narrow, by our tests."], "caution": "Some of these results are doubtful; see the notes after them.", "structure": {"cell": {"a": 4.378, "c": 7.243}, "sites": [["Ba", "2a", 0, 0, 0], ["C", "4e", 0, 0, 0.4134]], "relaxed_in": "r²SCAN", "starting_structure": "a calculated one from the Materials Project"}, "values": {"has_imaginary_modes": true, "most_imaginary_frequency_cm-1": -105, "most_imaginary_at": "q = (1/2, 1/2, 0)", "highest_frequency_cm-1": 1895, "optical_frequencies_at_gamma_cm-1": [163, 163, 179, 179, 186, 1892], "frequencies_at_zone_boundary_cm-1": {"q = (1/2, 1/2, 0)": [-105, 53, 73, 100, 171, 191, 226, 230, 1893], "q = (0, 0, 1)": [-70, -70, 55, 55, 103, 197, 197, 199, 1895], "q = (1/2, 0, 1/2)": [53, 61, 89, 92, 177, 201, 204, 283, 1892]}, "dispersion_cm-1": {"(ζ, 0, 0)": {"ζ = 0": [0, 0, 0, 163, 179, 179, 186, 309, 1892], "ζ = 1/4": [-19, 48, 76, 162, 169, 176, 195, 298, 1892], "ζ = 1/2": [-34, 66, 115, 115, 152, 195, 200, 269, 1894], "ζ = 3/4": [-54, 20, 63, 93, 121, 200, 200, 230, 1894], "ζ = 1": [-70, -70, 55, 55, 103, 197, 197, 199, 1895]}, "(ζ, ζ, 0)": {"ζ = 0": [0, 0, 0, 163, 179, 179, 186, 309, 1892], "ζ = 1/8*": [-10, 27, 60, 160, 164, 187, 189, 303, 1892], "ζ = 1/4": [-37, 53, 97, 112, 169, 191, 204, 274, 1893], "ζ = 3/8*": [-81, 65, 69, 105, 172, 191, 220, 244, 1893], "ζ = 1/2": [-105, 53, 73, 100, 171, 191, 226, 230, 1893]}, "(0, 0, ζ)": {"ζ = 0": [0, 0, 0, 163, 163, 179, 179, 303, 1892], "ζ = 1/4*": [-12, -12, 64, 139, 139, 187, 187, 297, 1892], "ζ = 1/2": [-41, -41, 83, 83, 105, 196, 196, 266, 1893], "ζ = 3/4*": [-69, -69, 59, 59, 112, 198, 198, 221, 1894], "ζ = 5/6*": [-71, -71, 57, 57, 108, 197, 197, 209, 1894], "ζ = 1": [-70, -70, 55, 55, 103, 197, 197, 199, 1895]}}, "density_of_states": {"bin_width_cm-1": 100, "percent_of_modes": [30, 27, 24, 0, 0, 0, 0, 0, 0, 0, 0, 0, 0, 0, 0, 0, 0, 0, 11], "percent_imaginary": 7.7}, "mean_frequency_cm-1": null, "zero_point_energy_meV_per_atom": null, "vibrational_entropy_J_per_K_mol_atoms": null, "isochoric_heat_capacity_J_per_K_mol_atoms": null}, "measured": ["The measured highest zone-centre phonon that isn't an LO mode is 1832 cm⁻¹ (quoted by Zaleski-Ejgierd et al., arXiv:cond-mat/0701633, 2007).", "A measured frequency includes anharmonicity, which a harmonic one leaves out, and a mode that the measurement doesn't see can lie higher.", "Measured: highest zone-centre phonon 1831 cm⁻¹ (powder, Raman).", "Measured: highest zone-centre phonon 1833 cm⁻¹ (Raman)."], "ground_state": {"method": "r²SCAN", "program": "our DFT code", "energy_above_hull_meV_per_atom": 51, "magnetic_order": "none"}, "notes_on_the_results": {"notes": ["There are imaginary modes at 14 of the 21 wavevectors that were calculated. The lowest calculated mode is 105i cm⁻¹ at q = (1/2, 1/2, 0). It has 100% of its kinetic energy on C, and moves the atoms mostly perpendicular to c. C moves furthest. So the crystal would distort at 0 K, unless zero-point motion prevents it. Heat can make such a structure stable, which harmonic phonons can't show.", "The optical frequencies at Γ are without the shift of the longitudinal modes, which takes none above the highest.", "The sums over the modes don't count as values, since they need every mode to be real. With every imaginary mode, which is 7.7% of all, taken as a real one of the same size, the sums over the zone give a mean frequency of 334 cm⁻¹, a zero-point energy of 62.1 meV per atom, and at 298 K an entropy of 35.9 and a heat capacity of 21.2 J/(K·mol of atoms). The lowest gap in the spectrum runs from 309 to 1892 cm⁻¹.", "The remaining notes are on the crystal's structure and ground state.", "Another structure of this formula, one from the Materials Project in space group C2/c, lies 6 meV per atom below the crystal."]}, "run_times": {"this_property": ["Our DFT code, r²SCAN single point, 13 runs: from 7 s (3 atoms, 8×8×8 k-mesh) to 22 s (6 atoms, 256 k-points) on 4 vCPUs (AMD EPYC), summing to 3.3 min.", "Our DFT code, r²SCAN single point, 47 runs: from 6 s (12 atoms, 128 k-points) to 22 s (24 atoms, 64 k-points) on 16 vCPUs (AMD EPYC), summing to 12 min.", "Our DFT code, r²SCAN DFPT permittivity and Born charges with their ground state (3 atoms, 200 k-points, further k-points of its own for the field's response): 9 s on 4 vCPUs (AMD EPYC).", "phonopy, phonon spectrum and thermal properties from given force constants (3 atoms): 1 s on 4 vCPUs (AMD EPYC).", "phonopy, phonon density of states from given force constants (3 atoms): 2 s on 4 vCPUs (AMD EPYC).", "phonopy, phonon dispersion from given force constants (3 atoms): 1 s on 4 vCPUs (AMD EPYC).", "Together these used 3.5 vCPU-hours."]}}